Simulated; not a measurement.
{"formula": "ZnGa2O4", "space_group": "Imma", "property": "Seebeck coefficient against doping and temperature", "of": {"carriers": "electrons"}, "method": {"name": "Boltzmann equation at a constant relaxation time, on r²SCAN's bands with spin–orbit coupling", "program": "The DFT code and BoltzTraP2 26.3.1"}, "notes": ["BoltzTraP2 interpolated the bands from 259 k-points that symmetry leaves distinct, and misses further points near the edges by about 1 meV.", "Each mass is that of one parabolic band with as many electrons and the same conductivity or Seebeck coefficient.", "The values without an axis are for grains of all orientations side by side.", "While one sign of carrier conducts, the coefficient depends on how the relaxation time changes with energy, and not on its length. The second set of values has scattering in proportion to the density of states, which in doped crystals missed measurements by more, nearly always falling short, and sometimes had the wrong sign.", "The highest power factor is sought among the dopings of 10¹⁷ to 10²¹ per cm³ that give the coefficient the carriers' own sign, and leave the Fermi level within 0.5 eV of the gap.", "Doping only moves the Fermi level in the static crystal's bands, which is crude at 10²¹ per cm³. Phonon drag and polarons are left out, and whether the crystal can be so doped or so heated isn't calculated.", "The remaining notes are on the crystal's structure and ground state.", "The gap of an oxide of Zn, Cd, In or tetravalent Sn in r²SCAN is often half the real one."], "caution": "Some of these results are doubtful; see the notes after them.", "structure": {"cell": {"a": 5.811, "b": 5.934, "c": 8.328}, "sites": [["Zn", "4c", 0.25, 0.25, 0.25], ["Ga", "4a", 0, 0, 0], ["Ga", "4e", 0, 0.25, 0.6347], ["O", "8h", 0, 0.005, 0.2354], ["O", "8i", 0.2352, 0.25, 0.9979]], "relaxed_in": "r²SCAN", "starting_structure": "a guess, made by putting other elements into another crystal's structure, and relaxing or resizing it with learned potentials"}, "values": {"net_doping_per_cm3": [1e+18, 1e+19, 1e+20, 1e+21], "seebeck_coefficient_microvolt_per_K": {"300 K": [-318, -140, -37, null], "600 K": [-408, -217, -72, null], "900 K": [-462, -268, -104, null]}, "seebeck_coefficient_with_scattering_by_density_of_states_microvolt_per_K": {"300 K": [-270, -102, -20, null], "600 K": [-358, -172, -42, null], "900 K": [-410, -218, -65, null]}, "seebeck_coefficient_by_axis_microvolt_per_K": {"a": {"300 K": [-318, -140, -37, null], "600 K": [-408, -217, -72, null], "900 K": [-462, -268, -104, null]}, "b": {"300 K": [-318, -140, -37, null], "600 K": [-408, -217, -72, null], "900 K": [-462, -268, -104, null]}, "c": {"300 K": [-318, -140, -37, null], "600 K": [-408, -217, -72, null], "900 K": [-462, -268, -104, null]}}, "conductivity_over_relaxation_time_1e18_per_ohm_m_s": {"300 K": [0.11, 1.1, 9.6, null], "600 K": [0.1, 1.0, 9.5, null], "900 K": [0.1, 1.0, 9.3, null]}, "conductivity_over_relaxation_time_by_axis_1e18_per_ohm_m_s": {"a": {"300 K": [0.11, 1.1, 10, null], "600 K": [0.11, 1.1, 9.8, null], "900 K": [0.11, 1.0, 9.7, null]}, "b": {"300 K": [0.1, 1.0, 9.3, null], "600 K": [0.1, 1.0, 9.1, null], "900 K": [0.098, 0.97, 9.0, null]}, "c": {"300 K": [0.11, 1.1, 9.6, null], "600 K": [0.1, 1.0, 9.4, null], "900 K": [0.1, 1.0, 9.3, null]}}, "fermi_level_above_the_conduction_band_bottom_eV": {"300 K": [-0.03, 0.06, 0.29, null], "600 K": [-0.11, 0.02, 0.28, null], "900 K": [-0.22, -0.03, 0.26, null]}, "conductivity_mass_in_electron_masses": {"300 K": [0.26, 0.26, 0.29, null], "600 K": [0.27, 0.27, 0.3, null], "900 K": [0.28, 0.28, 0.3, null]}, "seebeck_mass_in_electron_masses": {"300 K": [0.25, 0.26, 0.27, null], "600 K": [0.26, 0.26, 0.27, null], "900 K": [0.26, 0.26, 0.27, null]}, "highest_power_factor_over_relaxation_time_1e10_W_per_m_K2_s": {"300 K": 2.1, "600 K": 5.8, "900 K": 10}, "doping_at_that_power_factor_per_cm3": {"300 K": 1e+19, "600 K": 3e+19, "900 K": 6e+19}, "seebeck_coefficient_at_that_power_factor_microvolt_per_K": {"300 K": -132, "600 K": -132, "900 K": -134}, "gap_of_these_bands_eV": 2.08}, "ground_state": {"method": "r²SCAN", "program": "dft", "energy_above_hull_meV_per_atom": 57, "magnetic_order": "none"}, "notes_on_the_results": {"notes": ["The bands have a gap of 2.08 eV, against a gap of 2.08 eV without spin–orbit coupling.", "Within 0.3 eV of their bottom, the conduction bands have minima at Γ (one valley).", "A null Seebeck coefficient at one doping is where the Fermi level would lie over 0.5 eV beyond the gap, which wasn't calculated.", "The remaining notes are on the crystal's structure and ground state.", "The crystal lies 57 meV per atom above another structure of this formula, one from the Materials Project in space group Fd-3m."], "on_the_method": {"known_error": "In our only tests with gaps over 1 eV in r²SCAN, on three oxides and TiCoSb, whose gaps reach 2.2 eV, it fell short of all 14 measured coefficients, typically by a third."}}, "run_times": {"this_property": ["r²SCAN+SOC single point with band energies, 3 runs (14 atoms, 4×4×4 k-mesh): from 16 s (bands at 58 k-points) to 26 s (bands at 181 k-points) on 16 vCPUs (AMD EPYC), summing to 60 s.", "BoltzTraP2, band interpolation and Boltzmann transport (14 atoms, 6 bands, 259 irreducible k-points): 5 s on 4 vCPUs (AMD EPYC).", "BoltzTraP2, band interpolation and search for valleys (14 atoms, 6 bands, 259 irreducible k-points): 4 s on 4 vCPUs (AMD EPYC).", "Together these used 17 vCPU-minutes."]}}